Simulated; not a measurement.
{"formula": "C18H12N2O4Zn", "space_group": "P-1", "property": "spin–orbit splittings at the band edges", "method": {"name": "r²SCAN with spin–orbit coupling", "program": "dft", "known_error": "In our tests on 11 semiconductors with no atom heavier than tellurium, r²SCAN's split-off energies were typically 5% under the measured ones (in Carrier and Wei, arXiv:cond-mat/0403409), while its gaps are usually too narrow, and its spin splittings have had only one test against measurement (Sakano et al., arXiv:1205.3005)."}, "notes": ["The bands, and so the gap, were made self-consistent with spin–orbit coupling, with no atom moved.", "The crystal has an inversion, which with time reversal keeps every level twofold, so no band's spins are split.", "The remaining notes are on the crystal's structure and ground state.", "The gap in r²SCAN+rVV10 is typically 20 to 30% too narrow, by our tests."], "caution": "The crystal's structure or ground state is in some doubt; see the notes after the results.", "structure": {"cell": {"a": 8.83, "b": 10.081, "c": 9.8, "alpha": 80.39, "beta": 74.82, "gamma": 71.76}, "sites": [["N", "2i", 0.1442, 0.3633, 0.209], ["N", "2i", 0.2478, 0.6477, 0.4267], ["H", "2i", 0.0224, 0.5538, 0.1223], ["H", "2i", 0.0968, 0.0922, 0.569], ["H", "2i", 0.1785, 0.864, 0.3904], ["H", "2i", 0.2051, 0.2707, 0.8858], ["H", "2i", 0.1878, 0.843, 0.9536], ["H", "2i", 0.2249, 0.0477, 0.0399], ["H", "2i", 0.2377, 0.5594, 0.905], ["H", "2i", 0.2857, 0.1736, 0.2807], ["H", "2i", 0.3378, 0.4326, 0.4453], ["H", "2i", 0.3799, 0.8708, 0.1621], ["H", "2i", 0.4554, 0.5803, 0.779], ["H", "2i", 0.5172, 0.1601, 0.0707], ["Zn", "2i", 0.0605, 0.6381, 0.6134], ["C", "2i", 0.1372, 0.3316, 0.6255], ["C", "2i", 0.1265, 0.0824, 0.6714], ["C", "2i", 0.1074, 0.8372, 0.7073], ["C", "2i", 0.135, 0.4694, 0.1066], ["C", "2i", 0.1521, 0.1955, 0.7171], ["C", "2i", 0.1396, 0.9558, 0.7566], ["C", "2i", 0.188, 0.1817, 0.8502], ["C", "2i", 0.1793, 0.9419, 0.8879], ["C", "2i", 0.2011, 0.0556, 0.9352], ["C", "2i", 0.2576, 0.4723, 0.9859], ["C", "2i", 0.2814, 0.2565, 0.1943], ["C", "2i", 0.2606, 0.7677, 0.348], ["C", "2i", 0.3502, 0.5272, 0.3788], ["C", "2i", 0.3725, 0.7705, 0.2192], ["C", "2i", 0.3984, 0.3589, 0.9669], ["C", "2i", 0.4099, 0.2499, 0.0761], ["C", "2i", 0.465, 0.521, 0.2518], ["C", "2i", 0.4773, 0.6449, 0.1673], ["O", "2i", 0.0085, 0.8644, 0.6268], ["O", "2i", 0.1069, 0.3398, 0.5057], ["O", "2i", 0.1601, 0.4314, 0.6734], ["O", "2i", 0.1794, 0.7126, 0.7461]], "relaxed_in": "r²SCAN+rVV10", "starting_structure": "a measured one from the Crystallography Open Database"}, "values": {"r²SCAN_gap_without_the_coupling_eV": 2.79, "r²SCAN_gap_with_the_coupling_eV": 2.78, "valence_top_at": "Γ", "conduction_bottom_at": "Γ", "valence_spin_splitting_meV": 0, "valence_spin_splitting_coefficient_α_eV_Å": 0, "conduction_spin_splitting_meV": 0, "conduction_spin_splitting_coefficient_α_eV_Å": 0}, "ground_state": {"method": "r²SCAN+rVV10", "program": "dft", "energy_above_hull_meV_per_atom": 199, "magnetic_order": "none"}, "notes_on_the_results": {"notes": ["Without the coupling, neither edge is a threefold level that lies clear of the other bands, so no split-off energy is given.", "The remaining notes are on the crystal's structure and ground state.", "The crystal's relaxation moved far from the starting structure.", "Its volume ends 6% smaller than in the measured structure from which it began. The calculation leaves out thermal and zero-point expansion."]}, "run_times": {"this_property": ["r²SCAN single point, 2 runs (74 atoms): 8 s (12 k-points) and 27 s (60 k-points) on 16 vCPUs.", "r²SCAN single point with band energies, 2 runs (74 atoms, 12 k-points): 12 s (bands at 7 k-points) and 26 s (bands at 68 k-points) on 16 vCPUs (AMD EPYC).", "r²SCAN+SOC single point with band energies (74 atoms, 12 k-points, with a search for the band edges over many further k-points): 36 s on 16 vCPUs (AMD EPYC).", "Together these used 29 vCPU-minutes."]}}